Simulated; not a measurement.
{"formula": "CuAlBr4", "space_group": "P-42c", "property": "Seebeck coefficient against doping and temperature", "of": {"carriers": "electrons"}, "method": {"name": "Boltzmann equation at a constant relaxation time, on r²SCAN's bands with spin–orbit coupling and without rVV10", "program": "The DFT code and BoltzTraP2 26.3.1", "known_error": "In our only tests with gaps over 1 eV in r²SCAN, on three oxides and TiCoSb, whose gaps reach 2.2 eV, it fell short of all 14 measured coefficients, typically by a third."}, "notes": ["BoltzTraP2 interpolated the bands from 61 k-points that symmetry leaves distinct, and misses further points near the edges by about 2 meV.", "Each mass is that of one parabolic band with as many electrons and the same conductivity or Seebeck coefficient.", "The values without an axis are for grains of all orientations side by side.", "While one sign of carrier conducts, the coefficient depends on how the relaxation time changes with energy, and not on its length. The second set of values has scattering in proportion to the density of states, which in doped crystals missed measurements by more, nearly always falling short, and sometimes had the wrong sign.", "The highest power factor is sought among the dopings of 10¹⁷ to 10²¹ per cm³ that give the coefficient the carriers' own sign, and leave the Fermi level within 0.5 eV of the gap.", "Doping only moves the Fermi level in the static crystal's bands, which is crude at 10²¹ per cm³. Phonon drag and polarons are left out, and whether the crystal can be so doped or so heated isn't calculated.", "The remaining notes are on the crystal's structure and ground state.", "r²SCAN+rVV10 puts Cu's and Ag's filled d levels too high, so such a compound's gap is typically 1 to 2 eV too narrow, and can close."], "caution": "Some of these results are doubtful; see the notes after them.", "structure": {"cell": {"a": 5.617, "c": 10.573}, "sites": [["Cu", "2e", 0, 0, 0], ["Al", "2b", 0.5, 0, 0.25], ["Br", "8n", 0.2479, 0.265, 0.6267]], "relaxed_in": "r²SCAN+rVV10", "starting_structure": "a measured one from the Crystallography Open Database"}, "values": {"net_doping_per_cm3": [1e+18, 1e+19, 1e+20, 1e+21], "seebeck_coefficient_microvolt_per_K": {"300 K": [-351, -167, -47, null], "600 K": [-442, -249, -91, null], "900 K": [-496, -301, -128, null]}, "seebeck_coefficient_with_scattering_by_density_of_states_microvolt_per_K": {"300 K": [-301, -126, -25, null], "600 K": [-390, -200, -53, null], "900 K": [-441, -247, -80, null]}, "seebeck_coefficient_by_axis_microvolt_per_K": {"a": {"300 K": [-351, -167, -47, null], "600 K": [-442, -249, -91, null], "900 K": [-497, -301, -128, null]}, "c": {"300 K": [-351, -166, -47, null], "600 K": [-441, -248, -90, null], "900 K": [-495, -300, -126, null]}}, "conductivity_over_relaxation_time_1e18_per_ohm_m_s": {"300 K": [0.083, 0.82, 7.3, null], "600 K": [0.079, 0.78, 7.1, null], "900 K": [0.075, 0.74, 6.9, null]}, "conductivity_over_relaxation_time_by_axis_1e18_per_ohm_m_s": {"a": {"300 K": [0.082, 0.81, 7.2, null], "600 K": [0.078, 0.77, 7.1, null], "900 K": [0.074, 0.74, 6.8, null]}, "c": {"300 K": [0.085, 0.84, 7.5, null], "600 K": [0.081, 0.8, 7.3, null], "900 K": [0.077, 0.76, 7.0, null]}}, "fermi_level_above_the_conduction_band_bottom_eV": {"300 K": [-0.04, 0.04, 0.22, null], "600 K": [-0.14, -0.01, 0.21, null], "900 K": [-0.26, -0.07, 0.19, null]}, "conductivity_mass_in_electron_masses": {"300 K": [0.34, 0.34, 0.39, null], "600 K": [0.36, 0.36, 0.4, null], "900 K": [0.38, 0.38, 0.41, null]}, "seebeck_mass_in_electron_masses": {"300 K": [0.33, 0.33, 0.34, null], "600 K": [0.33, 0.34, 0.35, null], "900 K": [0.34, 0.34, 0.35, null]}, "highest_power_factor_over_relaxation_time_1e10_W_per_m_K2_s": {"300 K": 2.3, "600 K": 6.4, "900 K": 11}, "doping_at_that_power_factor_per_cm3": {"300 K": 2e+19, "600 K": 5e+19, "900 K": 8e+19}, "seebeck_coefficient_at_that_power_factor_microvolt_per_K": {"300 K": -135, "600 K": -135, "900 K": -140}, "gap_of_these_bands_eV": 2.75}, "ground_state": {"method": "r²SCAN+rVV10", "program": "dft", "energy_above_hull_meV_per_atom": 0, "magnetic_order": "none"}, "notes_on_the_results": {"notes": ["The bands have a gap of 2.75 eV, against a gap of 2.76 eV without spin–orbit coupling.", "Within 0.3 eV of their bottom, the conduction bands have minima at Γ (one valley).", "A null Seebeck coefficient at one doping is where the Fermi level would lie over 0.5 eV beyond the gap, which wasn't calculated."]}, "run_times": {"this_property": ["r²SCAN single point, 2 runs (12 atoms): 8 s (36 k-points) and 15 s (128 k-points) on 4 vCPUs (AMD EPYC).", "r²SCAN single point with band energies, 2 runs (12 atoms, 36 k-points): 6 s (bands at 6 k-points) and 17 s (bands at 43 k-points) on 4 vCPUs (AMD EPYC).", "r²SCAN+SOC single point with band energies, 3 runs (12 atoms, 36 k-points): from 13 s (bands at 17 k-points) to 32 s (bands at 60 k-points) on 16 vCPUs (AMD EPYC), summing to 68 s.", "BoltzTraP2, band interpolation and Boltzmann transport (12 atoms, 26 bands, 61 irreducible k-points): 5 s on 4 vCPUs (AMD EPYC).", "BoltzTraP2, band interpolation and search for valleys (12 atoms, 26 bands, 61 irreducible k-points): 2 s on 4 vCPUs (AMD EPYC).", "Together these used 22 vCPU-minutes."]}}